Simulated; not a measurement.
{"formula": "Li2SrGeS4", "space_group": "I-42m", "property": "core-level binding energy in X-ray photoemission", "of": {"line": "Ge 3d5/2"}, "method": {"name": "HSE06 without the valence electrons' spin–orbit coupling, with a core electron taken out of one atom in a supercell of 32 atoms, and the valence electrons relaxed (ΔSCF)", "program": "dft", "known_error": "In our tests without moments, this calculation in HSE06 put 15 measured lines of elements past Ti too low by 0.4 to 2.8 eV, so only differences between one element's crystals should be set against measurements."}, "notes": ["The hole leaves the supercell charged. The DFT code adds 0.52 eV for its periodic images, with the electrons' permittivity of 4.5 to 4.6 that it gives in r²SCAN.", "Counted from the valence band's top, an energy tells as much of that top as of the atom's charge, and a spectrum that is counted from the Fermi level would lie higher.", "The energies are the calculation's own, with no measured line to set their scale. In the supercell, the DFT code's search for a lower state of the electrons was off. Satellites, vibrations and surfaces are left out.", "The remaining notes are on the crystal's structure and ground state.", "The gap in r²SCAN is typically 20 to 30% too narrow, by our tests."], "structure": {"cell": {"a": 6.56, "c": 7.822}, "sites": [["Li", "4d", 0, 0.5, 0.25], ["Sr", "2a", 0, 0, 0], ["Ge", "2b", 0, 0, 0.5], ["S", "8i", 0.1959, 0.1959, 0.3379]], "relaxed_in": "r²SCAN", "starting_structure": "a measured one from the Crystallography Open Database"}, "values": {"binding_energy_from_the_valence_band_top_eV": 28.99, "counted_from": "the valence band's top"}, "ground_state": {"method": "r²SCAN", "program": "dft", "energy_above_hull_meV_per_atom": 0, "magnetic_order": "none"}, "notes_on_the_results": {"notes": ["The same calculation in plain r²SCAN gives 30.22 eV. Part of that difference is the core's own, and alike in all of the element's crystals."]}, "run_times": {"this_property": ["HSE06 single point (8 atoms, 32 k-points): 10 s on 16 vCPUs (AMD EPYC).", "r²SCAN DFPT permittivity and Born charges with their ground state (8 atoms, 5×5×5 k-mesh, 5×5×5 k-mesh for the density and further k-points of its own for the field's response): 7 s on 16 vCPUs (AMD EPYC).", "pydefect, image-charge correction: 1 s on 4 vCPUs (AMD EPYC).", "HSE06 ΔSCF core-level binding energy from a ground state and a spin-polarised core-hole run (32 atoms, 2×2×2 k-mesh): 3.8 min on 16 vCPUs (AMD EPYC).", "r²SCAN single point (8 atoms, 32 k-points): 6 s on 4 vCPUs (AMD EPYC).", "r²SCAN ΔSCF core-level binding energy from a ground state and a spin-polarised core-hole run (32 atoms, 2×2×2 k-mesh): 18 s on 16 vCPUs (AMD EPYC).", "Together these used 71 vCPU-minutes."]}}